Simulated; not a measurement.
{"formula": "MgSnSb", "space_group": "P2_1/m", "property": "relaxed structure and formation energy", "method": {"name": "r²SCAN+rVV10", "program": "dft"}, "notes": ["DFT took every step of the relaxation. No distortion of lower symmetry was looked for, except any that an order of spins or orbitals brings, so the crystal may be unstable against one.", "The values with spin–orbit coupling rest on a further run, with no atom moved. All the others leave it out.", "The hull is built from a list of measured and predicted phases of these elements, in the same method. Most of those were relaxed by a learned potential and then loosely by DFT, which in a few left the potential's cell as it was.", "The states at the Fermi level are averaged over about 0.1 eV.", "The formation energy is relative to hcp Mg, grey Sn and rhombohedral Sb.", "Our list of phases has no other structure of this formula, so none was compared."], "structure": {"cell": {"a": 4.279, "b": 4.091, "c": 9.317, "beta": 90.08}, "sites": [["Mg", "2e", 0.1723, 0.25, 0.3603], ["Sn", "2e", 0.2513, 0.25, 0.972], ["Sb", "2e", 0.3274, 0.25, 0.6711]], "relaxed_in": "r²SCAN+rVV10", "before_relaxation": {"source": "a calculated one from the Alexandria database", "space_group": "P2_1/m", "cell": {"a": 4.386, "b": 4.102, "c": 9.279, "beta": 90.01}, "sites": [["Mg", "2e", 0.1414, 0.25, 0.3563], ["Sn", "2e", 0.2511, 0.25, 0.9722], ["Sb", "2e", 0.3557, 0.25, 0.6658]]}}, "values": {"formation_energy_eV_per_atom": -0.179, "energy_above_hull_meV_per_atom": 97, "cohesive_energy_eV_per_atom": 2.87, "band_gap_eV": 0.0, "states_at_fermi_level_per_eV_per_atom": 0.24, "unenhanced_sommerfeld_coefficient_mJ_per_K2_per_mol_of_atoms": 0.57, "density_g_per_cm3": 5.39, "volume_Å3_per_atom": 27.18, "magnetic_order": "none", "formation_energy_with_spin_orbit_eV_per_atom": -0.18, "band_gap_with_spin_orbit_eV": 0.0, "states_at_fermi_level_with_spin_orbit_per_eV_per_atom": 0.25, "dimensions_of_bonding": 3, "is_polar": false, "nearest_neighbours_Å": {"Sn–Sb": 2.82, "Mg–Sb": 2.97}, "neighbours": {"Mg": "5 Sb (3 at 2.97 and 2 at 2.98 Å), 2 Mg at 3.63 Å and 1 Sn at 3.63 Å [2 more Sn at 4.13 Å]", "Sn": "1 Sb at 2.82 Å, 4 Sn (2 at 3.00 and 2 at 3.01 Å) and 1 Mg at 3.63 Å [2 more Mg at 4.13 Å]", "Sb": "1 Sn at 2.82 Å and 5 Mg (3 at 2.97 and 2 at 2.98 Å)"}, "lowest_mixture_of_other_formulas": [{"formula": "Mg3Sb2", "space_group": "Ia-3", "share_of_atoms": 0.556, "formation_energy_eV_per_atom": -0.492, "structure_is_from": "the Materials Project"}, {"formula": "SnSb", "space_group": "C2/m", "share_of_atoms": 0.222, "formation_energy_eV_per_atom": -0.014, "structure_is_by_analogy": true}, {"formula": "Sn", "share_of_atoms": 0.222}], "energy_above_that_mixture_meV_per_atom": 97}, "notes_on_the_results": {"notes": ["The Mg₃Sb₂ in the mixture lies 7 meV per atom below its usual form, which is in space group P-3m1 (COD 1539534).", "No moments survive from a start with parallel spins."], "on_the_method": {"known_error": "On compounds with a large volume per atom in our tests, it missed measured formation enthalpies by 0.06 eV per atom and volumes by 1.7% on average. Its competing phases and elements may have used any of our builds. Put on one zero, their energies agreed within 0.13 meV per atom in nine of ten, but about one magnetic run in fifty ended in another state."}}, "run_times": {"relaxation_and_ground_state": ["The learned potential PET-MAD, first guess at the structure, which DFT may not use (6 atoms): 13 s on 4 vCPUs (Intel Xeon).", "r²SCAN+rVV10 single point, 6 runs (6 atoms): from 11 s to 23 s (both of those: 60 k-points, spin-polarised) on 4 vCPUs (Intel Xeon), summing to 1.7 min.", "r²SCAN+rVV10 single point, 2 runs (6 atoms, 576 k-points): 9 to 10 s each on 16 vCPUs (Intel Xeon).", "r²SCAN+rVV10 relaxation, 4 runs (6 atoms): from 9 s (100 k-points, 5 steps) to 26 s (576 k-points, 8 steps) on 16 vCPUs, summing to 59 s.", "r²SCAN+rVV10 single point with band energies (6 atoms, 288 k-points, bands at 372 k-points): 24 s on 16 vCPUs (Intel Xeon).", "r²SCAN+rVV10 single point with density of states (6 atoms, 120 k-points, 960-point k-mesh for the density of states): 19 s on 16 vCPUs (Intel Xeon).", "r²SCAN+rVV10+SOC single point with density of states (6 atoms, 120 k-points, 960-point k-mesh for the density of states): 24 s on 16 vCPUs (Intel Xeon).", "Together these used 46 vCPU-minutes."]}}